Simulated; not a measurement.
{"formula": "Cu3FeS4", "space_group": "I-42m", "property": "surface energy and work function", "of": {"face": "(1 1 2)", "terminations": ["Cu3Fe, with 4 S at 0.75 Å beneath it as cut", "4 S, with Cu3Fe at 0.75 Å beneath it as cut"]}, "method": {"name": "r²SCAN on a slab", "program": "dft", "known_error": "In our r²SCAN tests on four faces of Fe and Ni, work functions were 0.25 to 1.0 eV too low, and Fe's mean surface energy matched measurement; other magnets' are untested."}, "notes": ["The slab was started in the crystal's magnetic order, and no other was tried at the face.", "The surface stress is rough: in our test on one face of a metal, it went from 0.8 to 1.9 N/m with the mesh and the thickness.", "The moments are sizes, for each element's outermost atoms, however deep those lie. Each is within a sphere whose radius is about 0.4 of its atom's shortest bond, so a change in that bond at the face changes the value by that alone.", "The cut breaks 6.4 Cu–S (2.26 Å) and 2.1 Fe–S (2.23 Å) bonds per nm², for the two new faces together.", "The slab's two sides differ, so its energy and stress are their means, and any pair of numbers is in the order of the terminations.", "The slab is bare and stoichiometric. A learned potential (PET-OMat) chose its cut and starting positions, from which r²SCAN relaxed it, with its middle held. A reconstruction may have been missed, and no other thickness was tried.", "The remaining notes are on the crystal's structure and ground state.", "Without a U, r²SCAN can turn an insulating sulfide or selenide with moments into a metal, as r²SCAN did GaV₄S₈ in our tests, though most such metals had no gap in HSE06 either.", "r²SCAN can give a metal moments that are too large, or that the real one lacks, and can choose the wrong order."], "caution": "Some of these results are doubtful; see the notes after them.", "values": {"mean_surface_energy_J_per_m2": 0.56, "work_function_eV": [5.44, 6.2], "mean_tensile_surface_stress_averaged_over_directions_N_per_m": -0.6, "outer_atoms_move_out_from_slab_middle_A": [{"Cu": -0.76, "Fe": -1.49}, {"S": -0.11}], "moment_within_spheres_of_topmost_atoms_μB": [{"Fe": 3.24}, {"Fe": 2.95}], "their_moment_within_spheres_in_the_crystal_μB": [{"Fe": 3.27}, {"Fe": 3.27}]}, "structure": {"cell": {"a": 5.216, "c": 10.363}, "sites": [["Cu", "2a", 0, 0, 0], ["Cu", "4d", 0, 0.5, 0.25], ["Fe", "2b", 0, 0, 0.5], ["S", "8i", 0.2477, 0.2477, 0.3758]], "relaxed_in": "r²SCAN", "starting_structure": "a calculated one from the Materials Project", "slab": {"atoms": 32, "thickness_A": 12.0, "surface_cell": {"a": 6.36, "b": 7.38, "gamma": 90.0}}}, "ground_state": {"method": "r²SCAN", "program": "dft", "energy_above_hull_meV_per_atom": 5, "magnetic_order": "ferromagnetic"}, "notes_on_the_results": {"notes": ["Relaxing moves Fe atoms by up to 1.5 Å, so the values are of a face that has rearranged, and may no longer end as it was cut.", "Another cut of this face gives 0.62 J/m², as the mean of its two sides."]}, "run_times": {"this_property": ["The learned potential PET-OMat, first guess at the structure, which DFT may not use (8 atoms): 7 s on 4 vCPUs (Intel Xeon).", "The learned potential PET-OMat, screening and relaxations of candidate slabs, 3 runs (at most 96 atoms): from 35 s (1 face) to 6.1 min (13 faces) on 16 vCPUs (AMD EPYC), summing to 7.5 min.", "r²SCAN relaxation in a fixed cell, 5 runs (spin-polarised, cell with vacuum): from 25 s (16 atoms, 49 k-points, 4 steps) to 6.5 min (48 atoms, 28 k-points, 5 steps) on 16 vCPUs (AMD EPYC), summing to 17 min.", "r²SCAN single point, 10 runs (spin-polarised): from 26 s (16 atoms, 121 k-points, cell with vacuum) to 9.2 min (64 atoms, 36 k-points, cell with vacuum) on 16 vCPUs (AMD EPYC), summing to 31 min.", "Together these used 15 vCPU-hours.", "These runs were for 5 cuts of its faces together."]}}